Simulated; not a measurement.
{"formula": "Ca3CuIrO6", "space_group": "C2/c", "property": "band gap and magnetic moments under pressure", "method": {"name": "r²SCAN, from cells of slightly less and more volume with the shape and atoms relaxed, at 0 K", "program": "The DFT code (and the DFT code for the ground state's spin–orbit coupling)", "known_error": "In our tests of r²SCAN on nine mostly stiff crystals without moments, the gap's dE/d ln V was on average 1.0 eV from the measured one and its dE/dP 7 meV per GPa, though a soft crystal's error per GPa can be many times that, and those tests say nothing of a magnet's slopes."}, "notes": ["The slopes leave out spin–orbit coupling, which can change them.", "The remaining notes are on the crystal's structure and ground state.", "r²SCAN binds monovalent Cu in oxides too weakly against divalent Cu and the metal, by about 0.1 eV for each Cu atom in our test against measurement. So it makes Cu₂O unstable against CuO and Cu, though the real one is stable.", "The magnetic orders were compared without spin–orbit coupling, which is strong on Ir, and can change which is lowest.", "r²SCAN can choose the wrong magnetic order, or give one to a crystal that really has none."], "caution": "Some of these results are doubtful; see the notes after them.", "structure": {"cell": {"a": 8.982, "b": 9.308, "c": 6.458, "beta": 89.89}, "sites": [["Ca", "4e", 0, 0.0994, 0.25], ["Ca", "8f", 0.1887, 0.4228, 0.3775], ["Cu", "4e", 0, 0.6836, 0.25], ["Ir", "4c", 0.25, 0.25, 0], ["O", "8f", 0.0541, 0.3482, 0.0426], ["O", "8f", 0.1428, 0.0685, 0.934], ["O", "8f", 0.2154, 0.3183, 0.7054]], "relaxed_in": "r²SCAN", "starting_structure": "a measured one from the Crystallography Open Database"}, "values": {"gap_slope_with_pressure_meV_per_GPa": -2.0, "gap_slope_with_log_volume_eV": 0.23, "least_direct_gap_slope_with_log_volume_eV": 0.21, "log_moment_slope_with_log_volume": 0.29, "hydrostatic_bulk_modulus_GPa": 118}, "ground_state": {"method": "r²SCAN", "program": "The DFT code, and the DFT code for spin–orbit coupling, in r²SCAN's locally collinear form", "energy_above_hull_meV_per_atom": 38, "band_gap_eV": 0.32, "band_gap_with_spin_orbit_eV": 0.28, "magnetic_order": "antiferromagnetic"}, "notes_on_the_results": {"notes": ["With 1% less and more volume (steps of 0.01 in ln V), and the shape and atoms relaxed, in the same magnetic order, the pressure changes by +1.20 and −1.15 GPa, which is a bulk modulus of 118 GPa. Each 1% of volume changes a by 0.33%, b by 0.39% and c by 0.28%, and the angles too.", "The r²SCAN gap changes by −2 meV when squeezed and by +3 meV when stretched, so dE/d ln V is 0.23 eV and dE/dP is −2.0 meV per GPa.", "The least direct gap changes by −2 meV when squeezed and by +2 meV when stretched, so its dE/d ln V is 0.21 eV and its dE/dP is −1.8 meV per GPa.", "The integral of the spin density's size, which is 0.18 μB per atom, changes by −0.29% when squeezed and by +0.29% when stretched, so d ln m/d ln V is 0.29.", "A slope of under 1 eV in the volume is within the method's error, so even its sign is unsure.", "The remaining notes are on the crystal's structure and ground state.", "Without a U, the gap in r²SCAN of a compound with moments on an open d shell can be several times too narrow.", "The two runs' gaps are 0.28 eV with the coupling and 0.33 eV without it. The gap with the coupling is given as it stands, so its difference from the ground state's own gap includes the change of PAW data. With the coupling, single spins ended up to 27° from their starting order and axis, so its changes include that.", "With spin–orbit coupling, Ir's spin density can point many ways within each atom, and r²SCAN has no unique form for that. The run with it takes the locally collinear form, which follows the spin's direction at each point. The gap and Ir's spin can depend strongly on that choice, and on the code. The projected form, which is the DFT code's default and takes only the spin along one axis, tends to give narrower gaps, and the multicollinear form wider ones. None is known to be the most accurate."]}, "run_times": {"this_property": ["r²SCAN relaxation in a fixed cell, 7 runs (22 atoms, 144 k-points, spin-polarised): from 96 s (3 steps) to 2.9 min (5 steps) on 16 vCPUs (AMD EPYC), summing to 16 min.", "r²SCAN single point with band energies, 3 runs (22 atoms, 144 k-points, bands at 71 k-points, spin-polarised): 84 to 95 s each on 16 vCPUs (AMD EPYC), summing to 4.4 min.", "Together these used 5.4 vCPU-hours."]}}